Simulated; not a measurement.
{"material": "amorphous Al₀.₉Y₀.₁O₁.₅ on 4H-SiC", "family": "amorphous insulators on GaN and silicon carbide", "design": {"channel": "4H-SiC", "host": "Al", "guest": "Y", "share": 0.1, "nitrogen": 0}, "what": "one cell of amorphous Al₀.₉Y₀.₁O₁.₅", "formula": "Al43Y5O72", "method": "Quenched from the melt with the learned potential PET-MAD, which also gave the vibrations, and relaxed with its cell in r²SCAN (our DFT code). The gap with vibrations is from one snapshot, so its difference from the gap at rest is noisy. A gap is at Γ. It passes over one filled level for every 20 anions, and up to as many empty ones that are spread over fewer than ten atoms. Our DFT code is version 0.2.0, and VASP is version 6.6.1, in our patched build r10. PET-MAD gives forces in two ways, as the gradient of its energy and by a quicker direct prediction, which needn't agree with it. This cell was quenched with the gradient, and the glasses in the method's own check against measurements with the direct forces. The optical permittivity is from r²SCAN in VASP.", "check_against_measurements": {"summary": "Barriers for holes were compared with 18 photoemission values from three groups, mostly of simple oxides on GaN. A change of insulator within one group's values was 0.63 eV off, against 1.03 eV for predicting no change, but among the metal oxides alone it was hardly better than predicting no change. Barriers for electrons failed the same check (1.6 eV off, no better than no change), and oxynitrides, the interface's own dipole and the other properties are unchecked.", "properties": {"barrier for holes": {"bar": "missed, with an error in a change of 0.63 eV, where 0.5 was allowed and predicting no change gives 1.03", "least_change_taken_as_resolved": "0.65 eV"}}, "failed": {"barrier for electrons": "an error in a change of 1.63 eV, against a bar of 0.50 and 1.60 for predicting no change"}}, "known_limit": "Against 12 measured cases on GaN and SiC, ten of this method's conduction edges were within about 0.8 eV, as often high as low. MgO's was about 3 eV too low, and that of an oxide of Al and Ti 1.5 eV too high. So a change in the barrier for electrons between insulators was no better than predicting none.", "caveats": ["By our own rule, a cell is partly crystallised if its cations' strongest Bragg peak is over half a perfect crystal's. Glassy ones have 0.15 to 0.4 of it, and some lie between.", "The hybrid's gaps of these glasses can miss those of real films by about 2 eV either way. Silica's is 9.9 eV against a measured 8.9 (Afanas'ev and Stesmans, 2000), and MgO's barriers on GaN are 2.3 eV for holes and 0.1 for electrons, against a measured 1.2 and 2.8 (Supardan and colleagues, 2019)."], "quench_ps": 13.8, "partly_crystallised": false, "density_g_cm3": 3.065, "optical_permittivity_zz": 2.686, "gap_ev": {"r2scan": 4.589, "hse06": 5.653, "dielectric_dependent_pbe0": 7.623, "dielectric_dependent_pbe0_with_vibrations": 7.367}, "cations": {"Al": {"anions_around": 4.326, "median_bond_angstrom": 1.782}, "Y": {"anions_around": 6.8, "median_bond_angstrom": 2.322}}, "largest_force_left_ev_angstrom": 0.027, "structure_from_learned_potential": {"lattice_angstrom": [[11.447, 0.0, 0.0], [0.0, 11.447, 0.0], [0.0, 0.0, 11.447]], "sites_fractional": [["O", 0.3471, 0.7689, 0.5154], ["O", 0.3555, 0.3939, 0.4286], ["O", 0.1824, 0.2736, 0.4207], ["O", 0.0125, 0.0806, 0.4261], ["Al", 0.5042, 0.4261, 0.3923], ["O", 0.5649, 0.5553, 0.3512], ["Al", 0.9992, 0.2784, 0.8422], ["O", 0.4495, 0.158, 0.4195], ["Al", 0.6097, 0.0329, 0.6651], ["O", 0.1814, 0.7003, 0.05], ["O", 0.5197, 0.0154, 0.0181], ["O", 0.9345, 0.2915, 0.9805], ["Al", 0.1755, 0.2806, 0.6676], ["O", 0.9405, 0.8866, 0.8483], ["Al", 0.6585, 0.6212, 0.9233], ["O", 0.5568, 0.3937, 0.5334], ["Al", 0.6608, 0.6652, 0.3685], ["Al", 0.4939, 0.8029, 0.5617], ["Al", 0.1281, 0.0474, 0.1063], ["Al", 0.8631, 0.2746, 0.2702], ["Al", 0.6608, 0.8019, 0.7783], ["O", 0.2665, 0.0775, 0.5187], ["Al", 0.325, 0.2377, 0.4771], ["Al", 0.2812, 0.0097, 0.8627], ["O", 0.19, 0.5909, 0.4783], ["Al", 0.202, 0.4295, 0.4477], ["Al", 0.6271, 0.3047, 0.1604], ["O", 0.1451, 0.9058, 0.4317], ["Al", 0.5171, 0.4091, 0.9049], ["O", 0.5739, 0.7724, 0.9239], ["O", 0.714, 0.6265, 0.0659], ["Al", 0.2723, 0.8283, 0.3875], ["O", 0.3947, 0.1164, 0.8393], ["O", 0.2238, 0.7298, 0.2817], ["O", 0.5528, 0.1735, 0.6667], ["O", 0.1521, 0.4161, 0.6008], ["Al", 0.0659, 0.977, 0.3159], ["Al", 0.7799, 0.6532, 0.6018], ["O", 0.5288, 0.7531, 0.7008], ["O", 0.7575, 0.0419, 0.623], ["O", 0.5862, 0.1522, 0.178], ["O", 0.3265, 0.2616, 0.6378], ["Al", 0.0988, 0.7629, 0.1588], ["Al", 0.2894, 0.6423, 0.5844], ["O", 0.7388, 0.4826, 0.8775], ["O", 0.5344, 0.371, 0.7563], ["O", 0.9846, 0.968, 0.6258], ["O", 0.9159, 0.9213, 0.2615], ["O", 0.0365, 0.4987, 0.0836], ["O", 0.7477, 0.7417, 0.262], ["O", 0.9518, 0.7818, 0.0637], ["Al", 0.638, 0.2751, 0.583], ["Al", 0.537, 0.4892, 0.6527], ["O", 0.8345, 0.8912, 0.4448], ["O", 0.742, 0.1323, 0.9958], ["O", 0.7709, 0.3577, 0.1765], ["O", 0.5598, 0.3203, 0.2973], ["O", 0.9482, 0.1314, 0.8265], ["O", 0.2053, 0.5147, 0.8895], ["Y", 0.41, 0.1761, 0.0281], ["Al", 0.6758, 0.7662, 0.1255], ["Al", 0.8035, 0.457, 0.7311], ["Y", 0.8848, 0.1957, 0.5692], ["O", 0.7652, 0.3243, 0.6528], ["Al", 0.4335, 0.2401, 0.7489], ["O", 0.7683, 0.7184, 0.8581], ["Al", 0.6562, 0.0467, 0.0825], ["O", 0.1653, 0.0027, 0.7698], ["O", 0.1523, 0.2898, 0.8242], ["O", 0.3932, 0.9241, 0.3574], ["O", 0.9773, 0.0462, 0.0537], ["O", 0.6333, 0.9991, 0.337], ["O", 0.9918, 0.6238, 0.8896], ["O", 0.4072, 0.5669, 0.6465], ["Y", 0.8509, 0.4649, 0.0335], ["O", 0.1208, 0.9107, 0.1793], ["Al", 0.1091, 0.5905, 0.9831], ["Al", 0.0618, 0.2134, 0.3484], ["Al", 0.1332, 0.6224, 0.3388], ["Al", 0.9002, 0.9193, 0.1056], ["O", 0.3792, 0.3286, 0.8929], ["O", 0.2177, 0.679, 0.7125], ["O", 0.2228, 0.3344, 0.0763], ["Al", 0.1133, 0.0361, 0.5468], ["Al", 0.0152, 0.995, 0.7781], ["O", 0.675, 0.5568, 0.6622], ["Al", 0.4012, 0.0242, 0.4761], ["O", 0.8104, 0.1314, 0.2639], ["Al", 0.5376, 0.8773, 0.3149], ["O", 0.5023, 0.9593, 0.5736], ["O", 0.0064, 0.7007, 0.2939], ["O", 0.9478, 0.3947, 0.7656], ["Al", 0.9125, 0.7537, 0.9095], ["Al", 0.841, 0.9178, 0.5953], ["O", 0.147, 0.4741, 0.3], ["Al", 0.1124, 0.3944, 0.1677], ["O", 0.243, 0.0658, 0.0082], ["O", 0.7435, 0.913, 0.0939], ["Y", 0.3779, 0.6853, 0.8271], ["O", 0.0098, 0.2919, 0.2161], ["O", 0.1312, 0.108, 0.2478], ["Y", 0.0701, 0.5495, 0.7199], ["O", 0.7586, 0.7998, 0.6501], ["Al", 0.8862, 0.1449, 0.9734], ["O", 0.5428, 0.8086, 0.1835], ["O", 0.6898, 0.1977, 0.4613], ["O", 0.6134, 0.9512, 0.7947], ["Al", 0.2362, 0.3709, 0.9284], ["O", 0.8932, 0.5767, 0.662], ["Al", 0.8729, 0.7654, 0.3492], ["Al", 0.51, 0.9131, 0.9078], ["O", 0.5126, 0.5598, 0.9027], ["O", 0.9267, 0.2884, 0.4113], ["O", 0.0746, 0.1768, 0.6226], ["Al", 0.5912, 0.1633, 0.3442], ["O", 0.5764, 0.7796, 0.4338], ["O", 0.3653, 0.8792, 0.869], ["O", 0.7963, 0.659, 0.4502], ["O", 0.554, 0.3333, 0.0313], ["Al", 0.7924, 0.999, 0.3358]]}, "structure_after_r2scan": {"lattice_angstrom": [[11.002, -0.015, 0.11], [-0.015, 11.699, -0.13], [0.11, -0.13, 11.607]], "sites_fractional": [["O", 0.3379, 0.7701, 0.5179], ["O", 0.3598, 0.3904, 0.4255], ["O", 0.1822, 0.2738, 0.4224], ["O", 0.0055, 0.0838, 0.4264], ["Al", 0.5137, 0.4234, 0.3906], ["O", 0.5592, 0.5565, 0.3529], ["Al", 0.9941, 0.2728, 0.8396], ["O", 0.4539, 0.1582, 0.4163], ["Al", 0.6079, 0.0323, 0.6665], ["O", 0.1889, 0.6957, 0.0537], ["O", 0.5166, 0.0148, 0.011], ["O", 0.9482, 0.2813, 0.9856], ["Al", 0.1725, 0.2827, 0.6604], ["O", 0.9375, 0.8839, 0.8551], ["Al", 0.6449, 0.6294, 0.9251], ["O", 0.5628, 0.3994, 0.531], ["Al", 0.656, 0.6653, 0.3718], ["Al", 0.488, 0.8097, 0.5613], ["Al", 0.1359, 0.0431, 0.1113], ["Al", 0.864, 0.2816, 0.2673], ["Al", 0.6606, 0.7975, 0.7708], ["O", 0.2622, 0.0833, 0.5186], ["Al", 0.3299, 0.2408, 0.4748], ["Al", 0.2789, 0.0135, 0.8628], ["O", 0.1886, 0.5865, 0.4736], ["Al", 0.2007, 0.4283, 0.4452], ["Al", 0.6323, 0.2965, 0.1534], ["O", 0.1396, 0.9085, 0.4308], ["Al", 0.5431, 0.4135, 0.8969], ["O", 0.5612, 0.7705, 0.9114], ["O", 0.709, 0.6364, 0.0609], ["Al", 0.2697, 0.8283, 0.3911], ["O", 0.392, 0.1192, 0.837], ["O", 0.2319, 0.7281, 0.2842], ["O", 0.5562, 0.1722, 0.677], ["O", 0.1461, 0.4153, 0.5979], ["Al", 0.0684, 0.9793, 0.3163], ["Al", 0.7856, 0.6466, 0.6034], ["O", 0.5264, 0.7543, 0.6916], ["O", 0.7573, 0.0339, 0.6117], ["O", 0.5742, 0.151, 0.177], ["O", 0.3299, 0.2643, 0.634], ["Al", 0.1077, 0.7644, 0.1623], ["Al", 0.2809, 0.6449, 0.5836], ["O", 0.7105, 0.4758, 0.8792], ["O", 0.54, 0.3723, 0.7431], ["O", 0.9887, 0.9611, 0.6279], ["O", 0.9183, 0.9409, 0.2543], ["O", 0.0395, 0.4921, 0.0832], ["O", 0.7483, 0.7383, 0.2664], ["O", 0.9548, 0.7843, 0.0661], ["Al", 0.6307, 0.2842, 0.5993], ["Al", 0.5306, 0.4922, 0.6487], ["O", 0.8433, 0.8861, 0.4383], ["O", 0.7466, 0.1322, 0.0169], ["O", 0.7802, 0.3559, 0.1647], ["O", 0.5817, 0.3202, 0.2986], ["O", 0.9414, 0.1271, 0.8304], ["O", 0.2111, 0.5166, 0.8914], ["Y", 0.4114, 0.183, 0.0222], ["Al", 0.6781, 0.7666, 0.1335], ["Al", 0.7951, 0.4591, 0.7356], ["Y", 0.8724, 0.1986, 0.5528], ["O", 0.7716, 0.3277, 0.6574], ["Al", 0.4303, 0.2412, 0.7516], ["O", 0.7655, 0.7117, 0.8518], ["Al", 0.6489, 0.0421, 0.0865], ["O", 0.1617, 0.0111, 0.7713], ["O", 0.1512, 0.301, 0.8153], ["O", 0.3909, 0.9254, 0.3631], ["O", 0.9848, 0.0415, 0.0537], ["O", 0.6361, 0.9991, 0.3389], ["O", 0.9887, 0.6216, 0.9003], ["O", 0.3975, 0.5676, 0.6453], ["Y", 0.8568, 0.4515, 0.012], ["O", 0.1322, 0.9096, 0.1821], ["Al", 0.1111, 0.5886, 0.9895], ["Al", 0.0637, 0.2128, 0.346], ["Al", 0.1402, 0.6174, 0.3336], ["Al", 0.9024, 0.9202, 0.1035], ["O", 0.3899, 0.3287, 0.8852], ["O", 0.2038, 0.6784, 0.7118], ["O", 0.2325, 0.3338, 0.0676], ["Al", 0.1075, 0.0406, 0.5483], ["Al", 0.0079, 0.9914, 0.7801], ["O", 0.6731, 0.5582, 0.6665], ["Al", 0.4018, 0.0299, 0.475], ["O", 0.7913, 0.1454, 0.2845], ["Al", 0.5386, 0.8791, 0.3176], ["O", 0.4966, 0.9628, 0.5751], ["O", 0.0096, 0.6991, 0.2912], ["O", 0.931, 0.4044, 0.8065], ["Al", 0.91, 0.7525, 0.9144], ["Al", 0.8438, 0.9123, 0.5877], ["O", 0.1513, 0.4705, 0.2951], ["Al", 0.1178, 0.3897, 0.1632], ["O", 0.2463, 0.0676, 0.0087], ["O", 0.7404, 0.911, 0.0948], ["Y", 0.3695, 0.687, 0.8292], ["O", 0.0179, 0.2842, 0.2133], ["O", 0.1368, 0.1051, 0.2513], ["Y", 0.0726, 0.5388, 0.7325], ["O", 0.7696, 0.7933, 0.6473], ["Al", 0.8944, 0.1405, 0.9804], ["O", 0.5393, 0.8124, 0.1868], ["O", 0.6842, 0.203, 0.478], ["O", 0.6159, 0.9464, 0.7898], ["Al", 0.243, 0.3743, 0.9226], ["O", 0.8969, 0.5642, 0.662], ["Al", 0.8738, 0.7553, 0.3552], ["Al", 0.5068, 0.9124, 0.9031], ["O", 0.4995, 0.5591, 0.8989], ["O", 0.9288, 0.2959, 0.4053], ["O", 0.063, 0.1811, 0.6255], ["Al", 0.6082, 0.1672, 0.3448], ["O", 0.5741, 0.7834, 0.4334], ["O", 0.357, 0.8818, 0.8653], ["O", 0.7962, 0.6547, 0.4524], ["O", 0.5617, 0.3335, 0.0264], ["Al", 0.7986, 0.0031, 0.34]]}, "run_times": ["r²SCAN and HSE06 on the channel's crystal in our DFT code (8 atoms): 8 s on 16 vCPUs (Intel Xeon).", "melt and quench of the insulator on the channel with PET-MAD, 10 runs (290 atoms): 771 to 1,997 s each on 16 vCPUs (AMD EPYC, Intel Xeon).", "r²SCAN relaxation of the stack in our DFT code, 10 runs (386 atoms): 148 to 432 s each on 16 vCPUs (AMD EPYC, Intel Xeon).", "melt, quench and vibrations of the glass with PET-MAD, on its energy's gradient, 6 runs (120 atoms): 4,502 to 6,477 s each on 4 vCPUs (AMD EPYC).", "r²SCAN relaxation of the glass in our DFT code, 6 runs (120 atoms): 83 to 500 s each on 16 vCPUs (AMD EPYC, Intel Xeon).", "levels of the glass in our DFT code, once with HSE06 and twice with dielectric-dependent PBE0, 6 runs (120 atoms): 126 to 377 s each on 16 vCPUs (AMD EPYC, Intel Xeon)."]}